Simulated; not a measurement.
{"formula": "FeSCl7", "space_group": "P2_1/c", "property": "orbital make-up of the electronic states", "method": {"name": "r²SCAN+U+rVV10 (U = 2.5 eV on Fe), with Löwdin's projections of the states", "program": "our DFT code", "known_error": "In our tests on eleven compounds of Cr to Ni, VASP's U, which acts on other orbitals than our DFT code's, gave the d states 1 to 9 points more of the valence edge, in one made the lowest empty state another band's, and moved the d states' centre up by up to 0.4 eV and the anion's p down by up to 0.6 in the five where those were compared, while another choice of orbitals often changes a share by 10 to 60% of itself."}, "notes": ["Our DFT code projects the states on free atoms' orbitals, made orthogonal by Löwdin's method, and our own script averages over energy, so counts and shares are approximate.", "A shell's centre is the mean energy of the middle 80% of its filled states, over all its element's atoms, and its marks are the means around their 10% and 90% points. Its count includes its share of the bonds, so a formally empty shell has one too.", "Energies are from the valence-band top, and states are counted down to −12 eV, or −17 for S 3p and Cl 3p. A shell may have gaps between its marks, so its centre is a mean and needn't be a level. Weight in a distant band can pull a mark far out, and the centre too.", "The U lowers the filled states of the shell that it acts on and raises the empty ones, so these figures depend on its size.", "The shares of the highest filled and the lowest empty state are means over any states that are degenerate with them. Those within 0.3 eV can differ, since a flatter band nearby can outweigh that state.", "The rest of the states lies in shells that aren't named, such as most elements' outer s, or in no orbital, as between the atoms. Most metals' empty p shells aren't projected on, so their neighbours' counts and shares take in part of that weight.", "The remaining notes are on the crystal's structure and ground state.", "In our tests on five chlorides and bromides, the gap in r²SCAN with a U was up to 1.5 eV too narrow.", "r²SCAN+U+rVV10 can choose the wrong magnetic order, or give one to a crystal that really has none."], "values": {"filled_shells": {"Fe 3d": {"electrons_per_atom": 5.8, "centre_eV": -4.95, "lower_mark_eV": -5.7, "upper_mark_eV": -1.1}, "S 3p": {"electrons_per_atom": 3.2, "centre_eV": null, "lower_mark_eV": null, "upper_mark_eV": -2.9}, "Cl 3p": {"electrons_per_atom": 5.3, "centre_eV": -1.72, "lower_mark_eV": -4.7, "upper_mark_eV": -0.3}}, "shares_within_0.3_eV_of_the_valence_band_top_percent": {"Cl 3p": 93, "Fe 3d": 5, "S 3p": 1, "the rest": 1}, "shares_within_0.3_eV_of_the_conduction_band_bottom_percent": {"Fe 3d": 63, "Cl 3p": 23, "S 3p": 8, "the rest": 6}, "shares_of_the_highest_filled_state_percent": {"Cl 3p": 91, "Fe 3d": 7, "the rest": 1}, "shares_of_the_lowest_empty_state_percent": {"Fe 3d": 54, "Cl 3p": 25, "S 3p": 13, "the rest": 8}}, "structure": {"cell": {"a": 6.33, "b": 11.972, "c": 13.526, "beta": 101.49}, "sites": [["Fe", "4e", 0.115, 0.0174, 0.2355], ["S", "4e", 0.4704, 0.7461, 0.414], ["Cl", "4e", 0.006, 0.5539, 0.1261], ["Cl", "4e", 0.1085, 0.5753, 0.4021], ["Cl", "4e", 0.1546, 0.6652, 0.7253], ["Cl", "4e", 0.3096, 0.1415, 0.6115], ["Cl", "4e", 0.3121, 0.666, 0.003], ["Cl", "4e", 0.3501, 0.1428, 0.9857], ["Cl", "4e", 0.4303, 0.1004, 0.2486]], "relaxed_in": "r²SCAN+U+rVV10 (U = 2.5 eV on Fe)", "starting_structure": "a measured one from the Crystallography Open Database"}, "ground_state": {"method": "r²SCAN+U+rVV10", "program": "our DFT code", "energy_above_hull_meV_per_atom": 0, "magnetic_order": "antiferromagnetic"}, "notes_on_the_results": {"notes": ["Part of S 3p lies far down, among the s bands, which pull its lower mark down to −15.6 eV, and can pull its centre too, which comes out at −6.82 eV, so neither is given as a value."]}, "run_times": {"this_property": ["Our DFT code, r²SCAN+U+rVV10 single point with density of states (72 atoms, 3×3×3 k-mesh, 5×5×5 k-mesh for the density of states, spin-polarised): 9.5 min on 16 vCPUs (AMD EPYC)."]}}